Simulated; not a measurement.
{"formula": "Cu2GeSe3", "space_group": "Imm2", "property": "vacancy", "of": {"defect": "Cu vacancy", "charge": 0}, "method": {"name": "r²SCAN supercell, relaxed in a fixed cell", "program": "dft", "known_error": "In 25 pure metals the vacancy's energy was 0.3 eV from the measured one on average and up to 1.1 eV off; no alloy or metallic compound was checked, and of magnetic compounds only two oxides, whose O vacancies were 0.3 and 0.9 eV too high."}, "notes": ["It is in a supercell of 48 atoms that repeats every 9.7 Å.", "In the compound the chemical potential of Cu is at most its element's, and wherever it is lower, the vacancy costs less by as much.", "The remaining notes are on the crystal's structure and ground state.", "r²SCAN puts Cu's and Ag's filled d levels too high, so such a compound's gap is typically 0.6 to 1.1 eV too narrow, and can close."], "structure": {"cell": {"a": 3.986, "b": 11.727, "c": 5.537}, "sites": [["Cu", "4d", 0, 0.3327, 0], ["Ge", "2a", 0, 0, 0.0293], ["Se", "2b", 0, 0.5, 0.255], ["Se", "4d", 0, 0.1699, 0.2629]], "relaxed_in": "r²SCAN", "starting_structure": "a calculated one from the Materials Project"}, "values": {"formation_energy_with_its_atom_put_in_its_element_eV": 0.29, "the_same_with_no_atom_moved_eV": 0.44, "element_as": "fcc Cu (space group Fm-3m)", "change_of_net_moment_muB": 0.0}, "ground_state": {"method": "r²SCAN", "program": "dft", "energy_above_hull_meV_per_atom": 12, "magnetic_order": "none"}, "notes_on_the_results": {"notes": ["Relaxing moves the nearest atoms: 4 Se by 0.10 Å inwards on average.", "A learned potential (PET-OMat) gave DFT its first guess, and found no other low minimum by pushing the atoms around this vacancy."]}, "run_times": {"this_property": ["The learned potential PET-OMat, relaxations of a supercell with a vacancy (47 atoms, 1 defect position): 32 s on 16 vCPUs (Intel Xeon).", "r²SCAN relaxation in a fixed cell, 2 runs (16 k-points, 5 steps): 57 s (47 atoms) and 66 s (48 atoms) on 16 vCPUs (AMD EPYC).", "r²SCAN single point, 5 runs: from 34 s (6 atoms, 1,152 k-points) to 3.4 min (47 atoms, 144 k-points) on 16 vCPUs (AMD EPYC), summing to 7.1 min.", "r²SCAN single point (6 atoms, 128 k-points): 10 s on 4 vCPUs (AMD EPYC).", "Together these used 2.6 vCPU-hours.", "Its runs, timed or not, include those on the perfect crystal, but not any shared ones behind its element's energy."]}}